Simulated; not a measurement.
{"formula": "Ca2RhTaO6", "space_group": "P2_1/c", "property": "Seebeck coefficient against doping and temperature", "of": {"carriers": "holes"}, "method": {"name": "Boltzmann equation at a constant relaxation time, on r²SCAN's bands with spin–orbit coupling", "program": "The DFT code and BoltzTraP2 26.3.1", "known_error": "In our only tests with gaps over 1 eV in r²SCAN, on three oxides and TiCoSb, whose gaps reach 2.2 eV, it fell short of all 14 measured coefficients, typically by a third."}, "notes": ["BoltzTraP2 interpolated the bands from 519 k-points that symmetry leaves distinct, and misses further points near the edges by about 1 meV.", "Each mass is that of one parabolic band with as many holes and the same conductivity or Seebeck coefficient.", "The values without an axis are for grains of all orientations side by side. In so low a symmetry the axes are the conductivity's principal ones, which are found anew at each doping and temperature.", "While one sign of carrier conducts, the coefficient depends on how the relaxation time changes with energy, and not on its length. The second set of values has scattering in proportion to the density of states, which in doped crystals missed measurements by more, nearly always falling short, and sometimes had the wrong sign.", "Doping only moves the Fermi level in the static crystal's bands, which is crude at 10²¹ per cm³. Phonon drag and polarons are left out, and whether the crystal can be so doped or so heated isn't calculated.", "The remaining notes are on the crystal's structure and ground state.", "In our tests on compounds of Rh, Ir, Pd, Pt or Au with oxygen or a halogen, the gap in r²SCAN was typically 30 to 50% narrower than HSE06's, which may itself be too wide."], "caution": "Some of these results are doubtful; see the notes after them.", "values": {"net_doping_per_cm3": [1e+18, 1e+19, 1e+20, 1e+21], "seebeck_coefficient_microvolt_per_K": {"300 K": [763, 565, 368, 178], "600 K": [833, 635, 436, 240], "900 K": [807, 672, 474, 277]}, "seebeck_coefficient_with_scattering_by_density_of_states_microvolt_per_K": {"300 K": [702, 504, 308, 132], "600 K": [800, 602, 404, 214], "900 K": [543, 652, 457, 263]}, "seebeck_coefficient_by_axis_microvolt_per_K": {"best conducting": {"300 K": [776, 578, 380, 183], "600 K": [825, 626, 428, 228], "900 K": [792, 653, 455, 256]}, "second": {"300 K": [754, 556, 359, 173], "600 K": [841, 643, 445, 251], "900 K": [825, 688, 491, 294]}, "third": {"300 K": [756, 558, 361, 176], "600 K": [835, 636, 438, 243], "900 K": [806, 677, 480, 283]}}, "conductivity_over_relaxation_time_1e18_per_ohm_m_s": {"300 K": [0.0052, 0.052, 0.52, 5.0], "600 K": [0.0043, 0.043, 0.43, 4.2], "900 K": [0.0038, 0.037, 0.37, 3.6]}, "conductivity_over_relaxation_time_by_axis_1e18_per_ohm_m_s": {"best conducting": {"300 K": [0.0061, 0.061, 0.61, 6.2], "600 K": [0.0051, 0.051, 0.51, 4.9], "900 K": [0.0042, 0.041, 0.41, 3.9]}, "second": {"300 K": [0.005, 0.05, 0.5, 4.6], "600 K": [0.0041, 0.041, 0.41, 4.0], "900 K": [0.0039, 0.038, 0.38, 3.7]}, "third": {"300 K": [0.0046, 0.046, 0.45, 4.2], "600 K": [0.0037, 0.037, 0.37, 3.6], "900 K": [0.0034, 0.032, 0.32, 3.1]}}, "undoped_seebeck_coefficient_microvolt_per_K": {"900 K": -796}, "undoped_seebeck_coefficient_with_scattering_by_density_of_states_microvolt_per_K": {"900 K": -900}, "undoped_seebeck_coefficient_by_axis_microvolt_per_K": {"best conducting": {"900 K": -784}, "second": {"900 K": -793}, "third": {"900 K": -814}}, "undoped_conductivity_over_relaxation_time_1e18_per_ohm_m_s": {"900 K": 0.0022}, "undoped_conductivity_over_relaxation_time_by_axis_1e18_per_ohm_m_s": {"best conducting": {"900 K": 0.0024}, "second": {"900 K": 0.0022}, "third": {"900 K": 0.0021}}, "undoped_carriers_of_each_sign_per_cm3": {"900 K": 5.7e+16}, "fermi_level_below_the_valence_band_top_eV": {"300 K": [-0.16, -0.11, -0.04, 0.03], "600 K": [-0.39, -0.27, -0.15, -0.02], "900 K": [-0.63, -0.45, -0.27, -0.08]}, "conductivity_mass_in_electron_masses": {"300 K": [5.4, 5.4, 5.4, 5.6], "600 K": [6.5, 6.5, 6.5, 6.8], "900 K": [7.6, 7.6, 7.6, 7.8]}, "seebeck_mass_in_electron_masses": {"300 K": [8.1, 8.1, 8.1, 7.9], "600 K": [6.9, 6.9, 6.9, 6.7], "900 K": [6.2, 6.2, 6.2, 6.1]}, "highest_power_factor_over_relaxation_time_1e10_W_per_m_K2_s": {"300 K": 16, "600 K": 24, "900 K": 28}, "doping_at_that_power_factor_per_cm3": {"300 K": 1e+21, "600 K": 1e+21, "900 K": 1e+21}, "seebeck_coefficient_at_that_power_factor_microvolt_per_K": {"300 K": 178, "600 K": 240, "900 K": 277}, "gap_of_these_bands_eV": 1.53}, "structure": {"cell": {"a": 5.423, "b": 5.577, "c": 9.406, "beta": 124.59}, "sites": [["Ca", "4e", 0.2341, 0.0529, 0.7475], ["Rh", "2a", 0, 0, 0], ["Ta", "2d", 0.5, 0, 0.5], ["O", "4e", 0.1602, 0.1994, 0.4549], ["O", "4e", 0.2525, 0.7098, 0.45], ["O", "4e", 0.3466, 0.0283, 0.2535]], "relaxed_in": "r²SCAN", "starting_structure": "a calculated one from the Alexandria database"}, "ground_state": {"method": "r²SCAN", "program": "dft", "energy_above_hull_meV_per_atom": 2, "magnetic_order": "none"}, "notes_on_the_results": {"notes": ["The undoped crystal's own electrons and holes change the coefficient by 10 μV/K or more up to 10¹⁸ per cm³ at 900 K, and the second set's often at heavier doping and lower temperature too. Those values hang on the gap, and on giving electrons and holes the same relaxation time. r²SCAN usually makes a gap too narrow. HSE06 gives these bands a gap of 2.93 eV.", "The holes are so heavy that they may hop rather than move in bands, which the calculation assumes.", "The bands have a gap of 1.53 eV, against a gap of 1.57 eV without spin–orbit coupling.", "Within 0.3 eV of their top, the valence bands have maxima at the zone-boundary point k = (0.5, 0.5, −0.5) (one valley), at Γ (one valley, 0.03 eV lower), at the zone-boundary point k = (0.5, 0.5, −0.5) (one valley, 0.07 eV lower), at the zone-boundary point k = (0.5, 0.5, −0.5) (one valley, 0.20 eV lower) and further off at other points. Here k is in the reciprocal axes of the conventional cell. Valleys with a barrier of under 15 meV between them count as one.", "The undoped values hang on the gap, and the coefficient above all on the assumption that electrons and holes have the same relaxation time. At 900 K they hold only for a perfect crystal, since a real one's defects can outnumber so few carriers. At 900 K the coefficient can be tens of μV/K off, since the sums count no state over 18 kT from the Fermi level. At 300 and 600 K the gap is too wide for the sums to give them.", "The highest power factor is sought among the dopings of 10¹⁷ to 10²¹ per cm³ that give the coefficient the carriers' own sign, and leave the Fermi level within 0.5 eV of the gap. At 300, 600 and 900 K it is still rising at one of those limits."]}, "run_times": {"this_property": ["r²SCAN+SOC single point with band energies, 5 runs (20 atoms, 36 k-points): from 26 s (bands at 119 k-points) to 59 s (bands at 55 k-points) on 16 vCPUs, summing to 2.9 min.", "BoltzTraP2, band interpolation and Boltzmann transport (20 atoms, 10 bands, 519 irreducible k-points): 5 s on 4 vCPUs (Intel Xeon).", "BoltzTraP2, band interpolation and search for valleys (20 atoms, 10 bands, 519 irreducible k-points): 3 s on 4 vCPUs (Intel Xeon).", "Together these used 47 vCPU-minutes."]}}